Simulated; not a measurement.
{"formula": "Ti2AlN", "space_group": "R-3m", "property": "electric field gradients and quadrupole couplings", "method": {"name": "r²SCAN", "program": "dft", "known_error": "In our tests on 74 crystals, 83 quadrupole couplings of various elements lay typically 10% from the measured ones, and within 25% four times in five, though small ones can be far off."}, "notes": ["The gradients are for atoms at rest. Vzz is the tensor's principal value of largest size. A coupling is the size of eQVzz/h, for the isotope's tabulated quadrupole moment Q (Stone, IAEA, INDC(NDS)-0833, 2021)."], "caution": "Some of these results are doubtful; see the notes after them.", "values": {"sites": {"Ti": {"Vzz_1e21_V_per_m2": 0.92, "asymmetry": 0.0, "isotope": "49Ti", "quadrupole_coupling_size_MHz": 5.48, "highest_NQR_line_MHz": 1.17}, "Al": {"Vzz_1e21_V_per_m2": -4.62, "asymmetry": 0.0, "Vzz_axis": "along c", "isotope": "27Al", "quadrupole_coupling_size_MHz": 16.4, "highest_NQR_line_MHz": 4.91}, "N": {"Vzz_1e21_V_per_m2": 0.3, "asymmetry": 0.0, "isotope": "14N", "quadrupole_coupling_size_MHz": 0.147, "highest_NQR_line_MHz": 0.11}}}, "structure": {"cell": {"a": 2.973, "c": 20.651}, "sites": [["Ti", "6c", 0, 0, 0.2231], ["Al", "3a", 0, 0, 0], ["N", "3b", 0, 0, 0.5]], "relaxed_in": "r²SCAN", "starting_structure": "a calculated one from the Alexandria database"}, "ground_state": {"method": "r²SCAN", "program": "dft", "energy_above_hull_meV_per_atom": 68, "magnetic_order": "none"}, "notes_on_the_results": {"notes": ["By Löwdin's projections, Al's p orbital along the axis of Vzz holds 1.09 electrons, and the two across it 0.70 each on average. These counts move charge from anions to cations, so they compare only between sites with like neighbours, and to about 0.03 electron. In our tests such counts followed large changes of a gradient, but not always those of about 10%.", "At Ti and N, a coarser mesh of k-points may change the gradient by up to a quarter, or by 0.04 × 10²¹ V/m² where it is small.", "The remaining notes are on the crystal's structure and ground state.", "The crystal lies 68 meV per atom above another structure of this formula, one from the Materials Project in space group P6_3/mmc."]}, "run_times": {"this_property": ["r²SCAN single point with electric field gradients (4 atoms, 21,600 k-points): 12 s on 16 vCPUs (AMD EPYC).", "r²SCAN single point with electric field gradients (4 atoms, 7,744 k-points): 12 s on 4 vCPUs (AMD EPYC).", "r²SCAN single point (4 atoms, 5,324 k-points): 15 s on 4 vCPUs (AMD EPYC).", "Together these used 5.0 vCPU-minutes."]}}